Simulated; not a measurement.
{"series": "added Cl (1/3 for each (1×1) cell), on bare (110) faces of the class: compound semiconductor", "what_changes": "the material, and with it the slab's cell and thickness", "about": "These values are gathered from the members' own records, and the series may have further members that aren't given here. A pair of members is compared in the methods that have both. The methods disagree on it if two put it in opposite orders, each by more than any stated margin, and it's otherwise too close to tell if one is within that margin. Signs are counted likewise. A percentage is null where the mean size is within the margin. Agreement between methods doesn't show that they're right.", "quantities": [{"quantity": "the mean energy of 1/2 Cl₂(g) → Cl(surface), in eV", "methods_and_checks": ["r²SCAN+rVV10, on the lowest structures that a search on learned potentials and DFT's relaxations found. A mean or a change counts from the starting surface. RPBE, rev-vdW-DF2 and HSE06 are single points on the r²SCAN+rVV10 structures and lattice, and of those only rev-vdW-DF2 has dispersion. The cell keeps the untreated lattice, so a modified layer can be strained. Energies have no zero-point, thermal or spin–orbit terms, and none is a barrier. Against measurements, r²SCAN+rVV10 overbound atoms on metals by a mean 12% of their bonds (28% for halogens), where RPBE erred by 5%, and its shifts of levels were off by 38%. Both missed our marks. No binding energy was checked on a semiconductor."], "members": [{"member": "bare GaAs(110), at 1.5 per nm²", "note": "The added atoms lie on the surface, and break none of its back bonds.", "r²SCAN+rVV10": -1.7, "RPBE": -1.28, "rev-vdW-DF2": -1.55, "HSE06": -1.47}, {"member": "bare InP(110), at 1.4 per nm²", "note": "Back bonds broken in the cell: 4. Added atoms that lie beneath a neighbour: 0. Atoms other than H, N, O, S and halogens that lie over 1.2 Å from the starting places that they best match: 1 In (up to 3.4 Å; 1 lifted by over 1.5 Å, and at most 1.7) and 1 P (up to 3.1 Å). New bonds among the surface's own atoms: 1 In–In, 2 P–P and 1 In–P.", "r²SCAN+rVV10": -1.79, "RPBE": -1.45, "rev-vdW-DF2": -1.69, "HSE06": -1.56}, {"member": "bare In₀.₅Ga₀.₅As(110), at 1.4 per nm²", "note": "Back bonds broken in the cell: 1. Added atoms that lie beneath a neighbour: 0. Atoms other than H, N, O, S and halogens that lie over 1.2 Å from the starting places that they best match: 1 As (up to 3.7 Å). New bonds among the surface's own atoms: 1 As–As.", "r²SCAN+rVV10": -1.79, "RPBE": -1.49, "rev-vdW-DF2": -1.74, "HSE06": -1.54}], "agreement": {"margin": 0.03, "all methods": {"on_each_member's_sign": {"agree": 3, "disagree": 0}, "on_each_pair's_order": {"agree": 2, "disagree": 0, "too_close_to_tell": 1}}, "RPBE against r²SCAN+rVV10": {"on_each_member's_sign": {"agree": 3, "disagree": 0}, "on_each_pair's_order": {"agree": 2, "disagree": 0, "too_close_to_tell": 1}, "mean_difference": 0.353, "mean_absolute_difference_as_percent_of_the_mean_size": 20.1, "mean_absolute_difference_in_changes_between_members_as_percent_of_their_mean_size": 133.3}, "rev-vdW-DF2 against r²SCAN+rVV10": {"on_each_member's_sign": {"agree": 3, "disagree": 0}, "on_each_pair's_order": {"agree": 2, "disagree": 0, "too_close_to_tell": 1}, "mean_difference": 0.1, "mean_absolute_difference_as_percent_of_the_mean_size": 5.7, "mean_absolute_difference_in_changes_between_members_as_percent_of_their_mean_size": 111.1}, "HSE06 against r²SCAN+rVV10": {"on_each_member's_sign": {"agree": 3, "disagree": 0}, "on_each_pair's_order": {"agree": 2, "disagree": 0, "too_close_to_tell": 1}, "mean_difference": 0.237, "mean_absolute_difference_as_percent_of_the_mean_size": 13.4, "mean_absolute_difference_in_changes_between_members_as_percent_of_their_mean_size": 22.2}}}, {"quantity": "the rise of the vacuum level over the slab's inside, in eV", "methods_and_checks": [{"for": ["bare GaAs(110), at 1.5 per nm²"], "about": "r²SCAN+rVV10, on the lowest structures that a search on learned potentials and DFT's relaxations found. A mean or a change counts from the starting surface. RPBE, rev-vdW-DF2 and HSE06 are single points on the r²SCAN+rVV10 structures and lattice, and of those only rev-vdW-DF2 has dispersion. The cell keeps the untreated lattice, so a modified layer can be strained. Energies have no zero-point, thermal or spin–orbit terms, and none is a barrier. Against measurements, r²SCAN+rVV10 overbound atoms on metals by a mean 12% of their bonds (28% for halogens), where RPBE erred by 5%, and its shifts of levels were off by 38%. Both missed our marks. No binding energy was checked on a semiconductor."}, {"for": ["bare InP(110), at 1.4 per nm²", "bare In₀.₅Ga₀.₅As(110), at 1.4 per nm²"], "about": "r²SCAN+rVV10, on the lowest structures that a search on learned potentials and DFT's relaxations found. A mean or a change counts from the starting surface. RPBE, rev-vdW-DF2 and HSE06 are single points on the r²SCAN+rVV10 structures and lattice, and of those only rev-vdW-DF2 has dispersion. The cell keeps the untreated lattice, so a modified layer can be strained. Energies have no zero-point, thermal or spin–orbit terms, and none is a barrier. Against measurements, r²SCAN+rVV10 overbound atoms on metals by a mean 12% of their bonds (28% for halogens), where RPBE erred by 5%, and its shifts of levels were off by 38%. Both missed our marks. No binding energy was checked on a semiconductor. A rebuilt layer's shift of levels depends on the structure that its search ended in, which all the methods share. In 76 such layers a second search moved it by a mean 22% (0.24 eV) in r²SCAN+rVV10, and by up to 2 eV, with a change of sign. It moved 78 plain overlayers' shifts by a mean 4%, and seven of those by 0.05 to 0.5 eV."}], "members": [{"member": "bare GaAs(110), at 1.5 per nm²", "r²SCAN+rVV10": 0.42, "RPBE": 0.43, "rev-vdW-DF2": 0.42, "HSE06": 0.44}, {"member": "bare InP(110), at 1.4 per nm²", "r²SCAN+rVV10": 0.57, "RPBE": 0.58, "rev-vdW-DF2": 0.58, "HSE06": 0.6}, {"member": "bare In₀.₅Ga₀.₅As(110), at 1.4 per nm²", "r²SCAN+rVV10": 0.29, "RPBE": 0.3, "rev-vdW-DF2": 0.28, "HSE06": 0.31}], "agreement": {"margin": 0.03, "all methods": {"on_each_member's_sign": {"agree": 3, "disagree": 0}, "on_each_pair's_order": {"agree": 3, "disagree": 0}}, "RPBE against r²SCAN+rVV10": {"on_each_member's_sign": {"agree": 3, "disagree": 0}, "on_each_pair's_order": {"agree": 3, "disagree": 0}, "mean_difference": 0.01, "mean_absolute_difference_as_percent_of_the_mean_size": 2.3, "mean_absolute_difference_in_changes_between_members_as_percent_of_their_mean_size": 0.0}, "rev-vdW-DF2 against r²SCAN+rVV10": {"on_each_member's_sign": {"agree": 3, "disagree": 0}, "on_each_pair's_order": {"agree": 3, "disagree": 0}, "mean_difference": 0.0, "mean_absolute_difference_as_percent_of_the_mean_size": 1.6, "mean_absolute_difference_in_changes_between_members_as_percent_of_their_mean_size": 7.1}, "HSE06 against r²SCAN+rVV10": {"on_each_member's_sign": {"agree": 3, "disagree": 0}, "on_each_pair's_order": {"agree": 3, "disagree": 0}, "mean_difference": 0.0233, "mean_absolute_difference_as_percent_of_the_mean_size": 5.5, "mean_absolute_difference_in_changes_between_members_as_percent_of_their_mean_size": 3.6}}}]}